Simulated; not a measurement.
{"formula": "LaIr4Se8", "space_group": "R-3m", "property": "plasma frequency and Fermi velocity", "method": {"name": "r²SCAN", "program": "The DFT code and BoltzTraP2 26.3.1", "known_error": "In our tests on 28 metals, its plasma frequencies missed the measured ones by 13% in the median and were mostly too high, most of all in the magnets Fe and FeSn, at 1.7 and 2.6 times the measured."}, "notes": ["BoltzTraP2 interpolated the bands from 189 irreducible k-points. The sums over the Fermi surface are at 300 K, without spin–orbit coupling. The plasma frequency is Drude's, unscreened. All electrons are taken to have one mean free path λ, which isn't calculated. Correlations that make electrons heavier are left out."], "values": {"plasma_frequency_eV": 1.58, "rms_fermi_velocity_1e5_m_per_s": 2.02, "resistivity_times_mean_free_path_1e-16_ohm_m2": 43.0, "lowest_plasma_frequency_eV": 1.28, "highest_plasma_frequency_eV": 1.71, "resistivity_times_mean_free_path_along_best_axis_1e-16_ohm_m2": 38.8, "resistivity_times_mean_free_path_along_worst_axis_1e-16_ohm_m2": 54.7}, "structure": {"cell": {"a": 7.572, "c": 18.623}, "sites": [["La", "3a", 0, 0, 0], ["Ir", "3b", 0, 0, 0.5], ["Ir", "9d", 0.5, 0, 0.5], ["Se", "6c", 0, 0, 0.2346], ["Se", "18h", 0.1629, 0.8371, 0.566]], "relaxed_in": "r²SCAN", "starting_structure": "a calculated one from the Alexandria database"}, "ground_state": {"method": "r²SCAN", "program": "dft", "energy_above_hull_meV_per_atom": 101, "magnetic_order": "none"}, "notes_on_the_results": {"notes": ["The plasma frequency is 1.71 eV in the ab plane and 1.28 along c, with a root mean square of 1.58. On their own k-mesh, these sums have 0.55 states per eV and atom at the Fermi level.", "The resistivity times λ is 38.8 × 10⁻¹⁶ Ω m² in the ab plane and 54.7 along c, with a harmonic mean of 43.0.", "The remaining notes are on the crystal's structure and ground state.", "The ground state's Fermi level lies about 0.2 eV below a gap of about 1.1 eV, with 1 hole between them for every 13 atoms."]}, "run_times": {"this_property": ["r²SCAN single point with band energies, 5 runs (13 atoms, 196 k-points): from 15 s (bands at 32 k-points) to 76 s (bands at 320 k-points) on 16 vCPUs (Intel Xeon), summing to 3.3 min.", "BoltzTraP2, band interpolation and Boltzmann transport, 3 runs (13 atoms): from 3 s (4 bands, 32 irreducible k-points) to 4 s (5 bands, 189 irreducible k-points) on 4 vCPUs (AMD EPYC), summing to 11 s.", "Together these used 54 vCPU-minutes."]}}